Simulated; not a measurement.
{"formula": "Cu2SiO3", "space_group": "Imm2", "property": "point defect", "of": {"defect": "O vacancy", "site": ["O", "4d", 0, 0.1264, 0.2458]}, "method": {"name": "DD-RSH-CAM supercell at one k-point, with the atoms held where r²SCAN left them after a search in PBEsol, and corrected for its size", "program": "VASP 6.6.1, with our DFT code for the band gap and the permittivities, and pydefect 0.10.1 for the correction", "known_error": "Seven anion vacancies' levels were 0.2 eV from measured ones on average."}, "notes": ["The remaining notes are on the crystal's structure and ground state.", "r²SCAN binds monovalent Cu in oxides too weakly against divalent Cu and the metal, by about 0.1 eV for each Cu atom in our test against measurement. So it makes Cu₂O unstable against CuO and Cu, though the real one is stable.", "r²SCAN puts Cu's and Ag's filled d levels too high, so such a compound's gap is typically 0.8 to 1.5 eV too narrow, and can close."], "caution": "Some of these results are doubtful; see the notes after them.", "structure": {"cell": {"a": 2.834, "b": 10.689, "c": 4.382}, "sites": [["Cu", "4d", 0, 0.278, 0], ["Si", "2a", 0, 0, 0.0418], ["O", "2b", 0, 0.5, 0.341], ["O", "4d", 0, 0.1264, 0.2458]], "relaxed_in": "r²SCAN", "starting_structure": "a guess, made by putting other elements into a known structure and scaling its cell"}, "values": {"host_band_gap_eV": 3.77, "stable_charges": [0], "further_charges_may_be_stable": true, "transition_levels": []}, "ground_state": {"method": "r²SCAN", "program": "our DFT code", "energy_above_hull_meV_per_atom": 231, "magnetic_order": "none"}, "notes_on_the_results": {"notes": ["By its imaginary polar vibration the perfect crystal would distort at 0 K, and these numbers are for the undistorted form.", "Charges from +2 to 0 were calculated, in a supercell of 72 atoms whose images lie 9.5 Å apart. There, at one mean-value k-point, away from Γ, VASP relaxed six defect structures with PBEsol, and then, with r²SCAN, the best at each charge that the defect held. A relaxation stops, often at its first step in the second functional, once it is predicted to gain under 4 meV more in the first or 8 meV in the second, and that gain is counted. One that runs out of steps may have up to 50 meV left. The size correction (after Kumagai and Oba) uses a static permittivity taken as 8 to 183 by axis. In our DFT code's perturbation theory with r²SCAN a polar vibration is imaginary, at 117i cm⁻¹, so the crystal has no static permittivity of its own, and that vibration is taken as real and very soft. Of two sites it is on the one that is lowest at a charge of +2, by 1.94 eV in PBEsol. Its other charges were started only there, and on another site its levels may differ.", "VASP then ran DD-RSH-CAM on one of the defect's structures and on the perfect cell, with the atoms held. Those are the states that were stable in r²SCAN or might become so, and the hybrid hasn't tested any other charge. The valence-band top is the perfect cell's highest level, moved by r²SCAN's step from its k-point to the true top, and the gap of 3.8 eV is DD-RSH-CAM's by our DFT code. DD-RSH-CAM's share of exact exchange falls from 100% at short range to 22% at long range, which is the inverse of the crystal's electronic permittivity, and is half way between at 0.3 Å. In our tests DD-RSH-CAM gives Cu₂O its measured gap, but makes those of CuCl, CuBr and CuI 0.5 to 0.8 eV too wide.", "The defect is neutral at every Fermi level, with no level found in the gap. No positive state was found to be stable in the gap. No negative state was found to be stable in the gap.", "Counting from the valence-band top, the study from r²SCAN's energies, in HSE06's gap of 2.4 eV, has no level in the gap.", "At a charge of 0, its nearest Si (at first 1.62 Å away) moves about 0.35 Å inwards, and its nearest Cu (at first 1.95 Å away) moves about 0.05 Å inwards.", "At a charge of 0, DD-RSH-CAM leaves a force of 1.7 eV/Å, net of any in the perfect cell, on an atom, so that state might gain up to some tenths of an eV by relaxing.", "No run was made at a negative charge, since the search stops where PBEsol shows no level of the defect's own for more electrons, so such a state isn't ruled out.", "The study in r²SCAN has these doubts, which the hybrid hasn't tested. At a charge of +2, the Si that has lost its O may regain a fourth bond by sharing an anion from nearby. Two thirds of such vacancies relaxed to that form in our runs, but no starting structure had it, and this one may have missed it. Of eight that missed it and were repeated in a larger supercell, two reached it there, in zircon-type YVO₄ and ScVO₄, and their energies fell by 1.7 and 1.0 eV. So here the energy at +2 may be too high, and a level too low or missing.", "The remaining notes are on the crystal's structure and ground state.", "The crystal's relaxation moved far from the starting structure."]}, "run_times": {"this_property": ["Our DFT code, r²SCAN DFPT permittivity and Born charges with their ground state (6 atoms, 432 k-points, further k-points of its own for the field's response): 18 s on 16 vCPUs (AMD EPYC).", "Our DFT code, RPA@r²SCAN dielectric matrix at one q-point with its ground state (6 atoms, 9 k-points, 596 empty bands, 150 eV screening cutoff): 8 s on 4 vCPUs (AMD EPYC).", "Our DFT code, DD-RSH-CAM single point (6 atoms, 288 k-points): 39 s on 16 vCPUs (AMD EPYC).", "Our DFT code, r²SCAN single point (6 atoms, 160 k-points): 6 s on 4 vCPUs (AMD EPYC).", "Our DFT code, HSE06 single point (6 atoms, 288 k-points): 29 s on 16 vCPUs (AMD EPYC).", "Our DFT code, r²SCAN single point with band energies (6 atoms, 384 k-points, bands at 4 k-points): 7 s on 4 vCPUs (AMD EPYC).", "Our DFT code, r²SCAN DFPT Γ-point phonons, permittivity and Born charges with their ground state (6 atoms, 432 k-points, further k-points of its own for the field's response): 26 s on 16 vCPUs (AMD EPYC).", "pydefect, finite-size charge corrections, 4 runs: 3 to 4 s each on 4 vCPUs, summing to 14 s.", "Its runs, timed or not, include those on the perfect crystal, and the semilocal search for the defect's structures."]}}